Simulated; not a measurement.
{"property": "capture of carriers at a defect's level", "host": "germanium", "formula": "Ge", "space_group": "Fd-3m", "defect": "Re on a site of Ge", "symbol": "Re_Ge", "level": "(0/-1)", "series": ["Capture at the levels of Re_Ge in germanium", "Capture at the (0/-1) level of Re_Ge in germanium, alone and with a neighbouring defect", "Capture at the (0/-1) level of defects on a site of Ge in germanium", "Capture at the (0/-1) level of Re on a group-IV site, in several hosts"], "method": "Every value is calculated by DFT, and not measured, in our plane-wave PAW DFT code. Each is under its method's name: the screened hybrid HSE06; DD-r²SCAN, which is r²SCAN with a share of 1/ε∞ = 0.065 of unscreened exact exchange; the middle-range hybrid HISS; or plain r²SCAN, whose gap is too narrow. The cell has 216 sites, on the measured lattice (at 298 K, doi:10.1107/S0021889875010965), with a shifted 2×2×2 k-mesh and smooth cutoffs centred on 360 eV (HSE06 and HISS) and 420 eV (DD-r²SCAN and r²SCAN). The defect's runs and the band edges take large frozen cores for Ge. Each charge's start came from a search of many sites, shapes and spins in r²SCAN and HSE06. HSE06 relaxed those starts. To find two states that a downhill path joins, one charge's structure is then given the other charge and relaxed. Each method relaxed both states at those spins, and followed each along the line through the minima, with closed shells kept unpolarised. Lower electronic states were searched for at both minima's structures, and not at the other points. The points take a looser SCF tolerance than the default, which moved a test's energy by under 0.2 meV. Where the carrier leaves its orbital on the defect, the difference of the two curves is extended as a straight line. Levels have Kumagai and Oba's correction (Phys. Rev. B 89, 195205), and count from that method's own band edges. Cross-sections follow Alkauskas, Yan and Van de Walle (Phys. Rev. B 90, 075202), on each method's anharmonic curves. All take HSE06's electron–phonon coupling with the bands within 26 meV of the edge, uncorrected for the cell's charge, and a point charge's Sommerfeld factor at HSE06's harmonic mean mass. That analysis is by our own code. There is no spin–orbit coupling, dispersion term, vibrational entropy or narrowing of the gap by vibrations.", "lab_check": {"result": "This kind missed most of the marks that were set before it was compared with measurements. Only its levels passed. The figures are HSE06's, mostly for Si, Ge and GaN, and no gate oxide or silicon nitride was checked.", "levels": "Passed in HSE06 and DD-r²SCAN, and missed in the other two. 55 of 57 were found, and missed by 0.13 eV on average (10% of the gap), and by up to 0.67. DD-r²SCAN's missed by 0.13, HISS's by 0.18 and r²SCAN's by 0.28. Differences within a host missed by 0.14 eV, which is 90% of their mean size, though those over 0.2 eV had the right sign in 93% of pairs. The only three in oxides (Ga₂O₃ and ZnO) were all about 0.4 eV too shallow (34 to 71% of their depth). HSE06's gaps of GaN and AlN are 8% too narrow, and the other hybrids' 5 to 16% too wide. Oxides' gaps may be further off.", "relaxation_energies": "Missed. 20 were too large by 0.17 eV on average (53% of the measured mean), as an offset and not a factor, and the other hybrids' were larger still. In GaN about 0.07 eV of that comes from how the measured ones are defined. Changes within a host were good to 28%, and those over 0.1 eV had the right sign in 96% of pairs. Ten phonon energies were 37% too low, largely as they leave out the ions beyond the cell.", "light": "Missed. All 16 energies were too low, by 0.45 eV on average (17%; DD-r²SCAN's missed by 12% and HISS's by 11%) and by up to 1.3 in ZnO, though changes over 0.2 eV within a host all had the right sign. Ten widths in GaN were within 11% on average, but their order was unreliable.", "cross_sections": "Missed badly. 30 of 44 got a value. The 16 that release under three times their relaxation energy were off by a median factor of 10, and by up to 10⁵. The other 14 were off by a median factor of about 6,000, and by up to 10¹⁰ or more, nearly all too low, as were all 7 at attractive centres.", "barriers": "Missed. The cross-sections' own had a value for only 11, which missed by 0.02 eV on average, or as much as their size. Of the 16 classical barriers on the curves, 8 were under 0.1 eV, and the rest were 0.12 to 2.3 eV. So a high barrier or a small cross-section here doesn't show that the real capture is slow."}, "known_error": "A random sample, of 69 levels of 25 defects, was repeated in HSE06 in a cell about twice as large, at one k-point. In gaps over 2 eV the levels moved by 0.3% of the gap on average, the relaxation energies by 1.5% of their mean and the barriers by 5% of theirs. In narrower gaps those were 1.3%, 7% and 27%, the last mostly in a few cases. Cross-sections typically moved under twofold, but at worst by over 10⁵ (in Ge). By the later, fuller set of those repeats, about one in nine distances between the minima, and one in seven Huang–Rhys factors, moved by 10% or more. Searching 26 crossings in all coordinates changed their barriers by about 20% of their mean, and lowered 5 by over 0.1 eV. In a small cell, VASP's HSE06 repeated 172 sums of the two relaxation energies to 0.3% of their mean in the wider gaps, and to 0.5% in the narrower. In one more it ended in another electronic state, and was 55% higher. A barrier that rests on an extended curve is rough. Searching 47 defects again, with three times the random moves, found a state that was over 0.1 eV lower at 5 of their 154 stable charges (3%), all in oxides.", "definitions": "Q is the mass-weighted distance along the straight line from the higher charge's minimum (x = 0) to the lower's (x = 1). A charge's relaxation energy is its energy at the other's structure above its own minimum. Its phonon energy is from the cell's curvature along Q about that minimum, and its Huang–Rhys factor counts the phonons in its relaxation. A barrier on the curves is the least classical energy at which the two states meet, with the carrier at its band's edge. Tunnelling or a crossing off the line can make a real activation energy far lower, and a repulsive centre's field adds to it. Marcus's is (released − λ)²/4λ, for the mean relaxation energy λ, where the two are within twofold. A capture is inverted if it releases more than the final charge's relaxation energy. Light's energies are vertical ones, between the level and that band's edge. They're given where they lie in the gap and both charges keep the carrier on the defect, and don't show that it glows. A width is at half height, for a Gaussian. It takes one vibration along the line for all those in the cell, and so is narrower than they would give wherever soft and stiff ones both take part. A cross-section is for direct capture by many phonons alone, into one final structure, and is the coefficient over √(3kT/m), with the density-of-states mass. It leaves out capture through excited or hydrogen-like states, other vibrations, Auger capture and light, so a real one can be far larger. The carrier is taken to be in its band, though many oxides trap holes by themselves. A host's atom between the sites, with an empty site beside it, has sometimes just swung aside by about 1 Å, with its bonds whole. A small v is a vacancy.", "notes_with_values_in_HSE06_unless_they_name_another_method": ["Some of these results are doubtful; see the notes after them."], "band_gap_eV": {"HSE06": 0.79, "DD-r²SCAN": 0.7, "HISS": 1.06, "r²SCAN": 0.45}, "level_above_valence_band_eV": {"HSE06": 0.12, "DD-r²SCAN": 0.07, "HISS": 0.33, "r²SCAN": -0.05}, "distance_between_the_minima_u½Å": {"HSE06": 0.98, "DD-r²SCAN": 0.95, "HISS": 0.94, "r²SCAN": 0.92}, "longest_move_of_an_atom_Å": {"HSE06": 0.04, "DD-r²SCAN": 0.03, "HISS": 0.03, "r²SCAN": 0.03}, "states": [{"charge": 0, "net_spin_μB": 1, "structure_in_HSE06": "One Re lies on a 4-fold site of Ge, with 4 Ge at 2.42 Å.", "relaxation_energy_eV": {"HSE06": 0.05, "DD-r²SCAN": 0.05, "HISS": 0.05, "r²SCAN": 0.04}, "phonon_energy_meV": {"HSE06": 20, "DD-r²SCAN": 20, "HISS": 22, "r²SCAN": 19}, "Huang_Rhys_factor": {"HSE06": 2.4, "DD-r²SCAN": 2.2, "HISS": 2.4, "r²SCAN": 1.9}}, {"charge": -1, "net_spin_μB": 0, "structure_in_HSE06": "One Re lies on a 4-fold site of Ge, with 4 Ge at 2.39 Å.", "relaxation_energy_eV": {"HSE06": 0.05, "DD-r²SCAN": 0.05, "HISS": 0.05, "r²SCAN": 0.04}, "phonon_energy_meV": {"HSE06": 21, "DD-r²SCAN": 21, "HISS": 23, "r²SCAN": 20}, "Huang_Rhys_factor": {"HSE06": 2.4, "DD-r²SCAN": 2.3, "HISS": 2.4, "r²SCAN": 2.0}}], "electron_capture": {"reaction": "Re_Ge(0) + e⁻ → Re_Ge(-1)", "centre": "neutral", "energy_released_eV": {"HSE06": 0.68, "DD-r²SCAN": 0.63, "HISS": 0.74, "r²SCAN": 0.5}, "barrier_on_the_curves_eV": {"HSE06": 1.7, "DD-r²SCAN": 1.56, "HISS": 1.94, "r²SCAN": 1.07}, "Marcus's_barrier_eV": {"HSE06": 1.98, "DD-r²SCAN": 1.84, "HISS": 2.18, "r²SCAN": 1.34}, "emitted_light_eV": {"HSE06": 0.62, "DD-r²SCAN": 0.58, "HISS": 0.68}, "its_width_at_0_K_eV": {"HSE06": 0.08, "DD-r²SCAN": 0.07, "HISS": 0.08}, "absorbed_light_that_frees_the_carrier_eV": {"HSE06": 0.72, "DD-r²SCAN": 0.68, "HISS": 0.79}, "doubts_on_the_cross_section": "In HSE06 the capture releases over three times its relaxation energy, where one vibration gives far too little, and other routes usually take over.", "direct_multiphonon_cross_section_at_300_K_cm²": {"HSE06": "under 1e-24", "DD-r²SCAN": "under 1e-24", "HISS": "under 1e-24", "r²SCAN": "under 1e-24"}, "in_HSE06": {"coupling_eV_per_u½Å": 0.0017, "coupling_taken_at": "Re_Ge(0)", "Sommerfeld_factor_at_300_K": 1.0}}, "hole_capture": {"reaction": "Re_Ge(-1) + h⁺ → Re_Ge(0)", "centre": "attractive", "energy_released_eV": {"HSE06": 0.12, "DD-r²SCAN": 0.07, "HISS": 0.33, "r²SCAN": -0.05}, "barrier_rests_on_an_extended_curve_in": "HSE06 and DD-r²SCAN", "barrier_on_the_curves_eV": {"HSE06": 0.02, "DD-r²SCAN": 0.0, "HISS": 0.39, "r²SCAN": 0.05}, "Marcus's_barrier_eV": {"HSE06": 0.02, "DD-r²SCAN": 0.0, "HISS": 0.34, "r²SCAN": 0.05}, "emitted_light_eV": {"HSE06": 0.07, "HISS": 0.27}, "its_width_at_0_K_eV": {"HISS": 0.08}, "absorbed_light_that_frees_the_carrier_eV": {"HSE06": 0.17, "DD-r²SCAN": 0.12, "HISS": 0.38}, "doubts_on_the_cross_section": "The coupling along the line is very weak, as it is where symmetry forbids it, so other vibrations, or a band just past the edge, may carry the capture. An attractive centre often captures much faster through its hydrogen-like states.", "direct_multiphonon_cross_section_at_300_K_cm²": {"HSE06": 3.5e-19, "DD-r²SCAN": 4.2e-19, "HISS": 1.8e-22, "r²SCAN": 1e-21}, "its_range_among_the_hybrids_in_decades": 3.4, "in_HSE06": {"coupling_eV_per_u½Å": 0.0001, "coupling_taken_at": "Re_Ge(0)", "Sommerfeld_factor_at_300_K": 3.2, "coefficient_at_300_K_cm³_per_s": 6.5e-12, "cross_section_cm²": {"150 K": 4.8e-19, "450 K": 2.7e-19}, "its_activation_energy_near_300_K_eV": -0.01}}, "agreement_between_methods": {"the_level_lies": {"in the gap's lower half": "HSE06, DD-r²SCAN and HISS", "outside the gap": "r²SCAN"}, "the_lower_barrier_on_the_curves_is": {"the hole's": "HSE06, DD-r²SCAN, HISS and r²SCAN"}, "the_electron's_capture_is": {"inverted": "HSE06, DD-r²SCAN, HISS and r²SCAN"}, "the_hole's_capture_is": {"inverted": "HSE06, DD-r²SCAN and HISS", "not inverted": "r²SCAN"}, "range_of_λ_among_the_hybrids_as_percent_of_its_mean": 15}, "atoms_in_HSE06": {"orbital_that_takes_the_carrier": "By Löwdin's projections at x = 0.5 and one k-point, which can make like atoms differ, it has 70% on Re1 (mostly d), and 3% on the half of the atoms that is furthest from the defect.", "bonds_and_near_distances_that_change_most_Å_from_0_to_-1": ["Ge4–Re1 2.421 → 2.390", "Ge3–Re1 2.421 → 2.390", "Ge2–Re1 2.421 → 2.390", "Ge1–Re1 2.420 → 2.390", "Ge7–Ge5 2.456 → 2.448", "Ge6–Ge8 2.456 → 2.449"], "columns": "atom | place at x = 0, in Å from the defect's middle | move to x = 1, in Å | moments at x = 0 and 1, in μB", "nearest_atoms": ["Re1 | 0.00 0.00 0.00 | 0.00 0.00 0.00 | 0.87 0.00", "Ge1 | -1.41 -1.38 1.40 | 0.03 0.00 -0.02 | 0.00 0.00", "Ge2 | 1.40 -1.39 -1.40 | -0.03 0.01 0.02 | 0.00 0.00", "Ge3 | -1.41 1.38 -1.40 | 0.03 -0.01 0.02 | 0.00 0.00", "Ge4 | 1.40 1.38 1.40 | -0.03 -0.01 -0.03 | 0.00 0.00", "Ge5 | 2.83 0.02 -2.83 | -0.01 -0.03 0.01 | 0.02 0.00", "Ge6 | -2.83 0.02 2.83 | 0.01 -0.03 -0.01 | 0.02 0.00", "Ge7 | 4.24 -1.42 -4.24 | 0.00 0.01 0.00 | 0.00 0.00", "Ge8 | -4.24 -1.42 4.24 | 0.00 0.01 0.00 | 0.00 0.00"]}, "curves_in_HSE06": {"columns": "x | Q in u½Å | the cell's energy in eV above its own minimum, of Re_Ge(0) | of Re_Ge(-1). Brackets mark a point that the curve leaves out, as one charge's electrons are changing their state there or before it, and a dash one that wasn't obtained.", "points": ["-7.76 | -7.62 | 2.586 | 3.408", "-5.60 | -5.50 | 1.388 | 2.002", "-3.60 | -3.54 | 0.590 | 1.004", "-1.71 | -1.68 | 0.136 | 0.359", "0.00 | 0.00 | 0.000 | 0.050", "0.25 | 0.25 | 0.003 | 0.028", "0.50 | 0.49 | 0.012 | 0.013", "0.75 | 0.74 | 0.027 | 0.003", "1.00 | 0.98 | 0.049 | 0.000", "2.66 | 2.61 | (0.325) | 0.145", "4.36 | 4.28 | – | 0.612", "6.03 | 5.92 | – | 1.413", "7.73 | 7.60 | – | 2.615"]}, "host_crystal": {"primitive_cell_Å": ["0.0000 2.8289 -2.8289", "-2.8285 -2.8288 0.0000", "0.0000 2.8289 2.8289"], "supercell_matrix": [[3, 6, 3], [3, 0, 3], [3, 0, -3]], "nearest_image_Å": 17, "means_over_directions_in_HSE06": {"optical_permittivity": 15.36, "static_permittivity": 15.4}, "masses_of_one_band_and_valley_in_HSE06": {"electron": {"density_of_states": 0.21, "harmonic_mean": 0.12}, "hole": {"density_of_states": 0.39, "harmonic_mean": 0.077}}}, "notes_on_the_results": {"notes_with_values_in_HSE06_unless_they_name_another_method": ["In r²SCAN the level lies outside the gap, so one of the two charges would give up its carrier to a band."]}, "run_times": ["HSE06 relaxation and search for lower electronic states in our DFT code, 3 runs (216 atoms): 33 to 72 s each on one H200.", "HSE06 in our DFT code: both charges' relaxations, the points of both curves, and the searches for lower electronic states (216 atoms): 524 s on one H200.", "HSE06 relaxation of the perfect supercell, and band edges in the primitive cell, in our DFT code (216 atoms): 15 s on one H100.", "HSE06 electron–phonon couplings with the band edges in our DFT code (216 atoms): 276 s on one H200.", "DD-r²SCAN in our DFT code: both charges' relaxations, the points of both curves, and the searches for lower electronic states (216 atoms): 698 s on one H200.", "DD-r²SCAN relaxation of the perfect supercell, and band edges in the primitive cell, in our DFT code (216 atoms): 24 s on one H200.", "HISS in our DFT code: both charges' relaxations, the points of both curves, and the searches for lower electronic states (216 atoms): 505 s on one H200.", "HISS relaxation of the perfect supercell, and band edges in the primitive cell, in our DFT code (216 atoms): 36 s on one H200.", "r²SCAN in our DFT code: both charges' relaxations, the points of both curves, and the searches for lower electronic states (216 atoms): 5,300 s on 32 vCPUs (AMD EPYC).", "r²SCAN relaxation of the perfect supercell, and band edges in the primitive cell, in our DFT code (216 atoms): 103 s on 32 vCPUs (AMD EPYC)."]}